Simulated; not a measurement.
{"formula": "CoTi4S8", "space_group": "C2/m", "property": "Bader charges", "method": {"name": "r²SCAN, with Bader's analysis of the density", "program": "our DFT code", "known_error": "In our tests on over 100 crystals, our DFT code's and VASP's mean charges of an element differed by 0.01 e in the median, and by about 0.3 e at most, in perchlorates, where our DFT code's match a calculation with all the electrons."}, "notes": ["Sites are numbered by element in the order of the structure's list, and are given only where an element's atoms differ by 0.05 e or more.", "A Bader charge is not an oxidation state: in a salt it's usually smaller, and in an alloy it also counts how the atoms share the space.", "Our own script averages the atoms' charges, and gives any maximum of the density on a bond between two like atoms of a non-metal or metalloid to those atoms.", "Electrons between the atoms, as in an electride, count as an atom's unless the density has a maximum there.", "The remaining notes are on the crystal's structure and ground state.", "Without a U, r²SCAN can turn an insulating sulfide or selenide with moments into a metal, as r²SCAN did GaV₄S₈ in our tests, though most such metals had no gap in HSE06 either.", "r²SCAN can give a metal moments that are too large, or that the real one lacks, and can choose the wrong order."], "caution": "The crystal's structure or ground state is in some doubt; see the notes after the results.", "values": {"mean_charges_e": {"Co": 0.81, "Ti": 1.8, "S": -1.0}, "charges_of_unlike_sites_e": {"S1": -1.02, "S2": -0.96, "S3": -1.01}, "mean_basin_volumes_Å3": {"Co": 10.5, "Ti": 8.8, "S": 23.0}}, "structure": {"cell": {"a": 11.38, "b": 6.829, "c": 8.179, "beta": 133.77}, "sites": [["Co", "2a", 0, 0, 0], ["Ti", "4h", 0, 0.258, 0.5], ["Ti", "4i", 0.2565, 0, 0.0051], ["S", "4i", 0.0359, 0, 0.329], ["S", "4i", 0.4562, 0, 0.666], ["S", "8j", 0.2067, 0.2465, 0.1669]], "relaxed_in": "r²SCAN", "starting_structure": "a calculated one from the Materials Project"}, "ground_state": {"method": "r²SCAN", "program": "our DFT code", "energy_above_hull_meV_per_atom": 0, "magnetic_order": "ferromagnetic", "kind_of_order_is_decided_in_this_method": false}, "notes_on_the_results": {"notes": ["The remaining notes are on the crystal's structure and ground state.", "The magnetic order is undecided, since the lowest states are too close to rank with confidence."]}, "run_times": {"this_property": ["Our DFT code, r²SCAN single point with Bader charges (13 atoms, 8×8×8 k-mesh, spin-polarised): 40 s on 16 vCPUs (AMD EPYC)."]}}